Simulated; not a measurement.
{"formula": "SrSiO3", "space_group": "Pm-3m", "property": "band gap", "method": {"name": "HSE06, without phonons or spin–orbit coupling, but for the values that name the coupling", "program": "dft"}, "caution": "The crystal's structure or ground state is in some doubt; see the notes after the results.", "values": {"band_gap_eV": 4.73, "gap_type": "indirect", "valence_top_at": "R", "conduction_bottom_at": "Γ", "least_direct_gap_eV": 5.42, "least_direct_gap_at": "Γ", "band_gap_with_spin_orbit_eV": 4.72}, "structure": {"cell": {"a": 3.658}, "sites": [["Sr", "1a", 0, 0, 0], ["Si", "1b", 0.5, 0.5, 0.5], ["O", "3c", 0, 0.5, 0.5]], "relaxed_in": "r²SCAN", "starting_structure": "a guess, made by putting other elements into a known structure and scaling its cell"}, "ground_state": {"method": "r²SCAN", "program": "dft", "energy_above_hull_meV_per_atom": 278, "band_gap_eV": 3.77, "magnetic_order": "none"}, "notes_on_the_results": {"notes": ["The gap with spin–orbit coupling is HSE06's, less the 0.01 eV that the coupling takes from the gap in r²SCAN on this structure.", "The remaining notes are on the crystal's structure and ground state.", "The crystal's relaxation began in space group Pnma with 20 atoms in the primitive cell, and ended within 0.03 Å of the higher symmetry of space group Pm-3m.", "The crystal lies 278 meV per atom above another structure of this formula, a measured one (COD 2006166) in space group C2/c."], "on_the_method": {"known_error": "In our tests on crystals other than halides to which it gave 4 to 6 eV, HSE06 missed 14 measured band gaps by 0.4 eV on average, nearly always too narrow, and 28 edges of absorption by as much, either way."}}, "run_times": {"this_property": ["HSE06 single point with band energies (5 atoms, 5×5×5 k-mesh, bands at 2 k-points): 10 s on 16 vCPUs (AMD EPYC).", "r²SCAN+SOC single point with band energies (5 atoms, 256 k-points, with a search for the band edges over many further k-points): 6 s on 4 vCPUs (AMD EPYC).", "Together these used 3.1 vCPU-minutes.", "Of these, the runs added for a study of the band edges with spin–orbit coupling (methods run: r²SCAN+SOC) used 24 vCPU-seconds.", "A calculation may also rest on runs that weren't added for it."]}}